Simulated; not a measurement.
{"formula": "C16H13NO4", "space_group": "P-1", "property": "orbital make-up of the electronic states", "method": {"name": "r²SCAN+rVV10, with Löwdin's projections of the states", "program": "our DFT code", "known_error": "In our tests on 61 crystals, our DFT code and VASP agreed within 0.05 eV on a centre and 1 point on a share nine times in ten, but another choice of orbitals often changes a share by 10 to 60% of itself, and typically moves a centre by 0.1 eV, or by 0.3 for an early metal's d and 0.7 for a metal's p."}, "notes": ["Our DFT code projects the states on free atoms' orbitals, made orthogonal by Löwdin's method, and our own script averages over energy, so counts and shares are approximate.", "A shell's centre is the mean energy of the middle 80% of its filled states, over all its element's atoms, and its marks are the means around their 10% and 90% points. Its count includes its share of the bonds, so a formally empty shell has one too.", "What a shell has below the lowest energy that is counted, as in the 2s bands of N, O and F, is left out, so its count can be short.", "Energies are from the valence-band top, and states are counted down to −12 eV. A shell may have gaps between its marks, so its centre is a mean and needn't be a level. Weight in a distant band can pull a mark far out, and the centre too.", "The shares of the highest filled and the lowest empty state are means over any states that are degenerate with them. Those within 0.3 eV can differ, since a flatter band nearby can outweigh that state.", "The rest of the states lies in shells that aren't named, such as most elements' outer s, or in no orbital, as between the atoms."], "caution": "The crystal's structure or ground state is in some doubt; see the notes after the results.", "values": {"filled_shells": {"C 2p": {"electrons_per_atom": 2.8, "centre_eV": -4.95, "lower_mark_eV": -9.5, "upper_mark_eV": -1.2}, "H 1s": {"electrons_per_atom": 0.7, "centre_eV": -5.67, "lower_mark_eV": -9.5, "upper_mark_eV": -3.1}, "O 2p": {"electrons_per_atom": 4.4, "centre_eV": -4.03, "lower_mark_eV": -8.5, "upper_mark_eV": -1.0}, "N 2p": {"electrons_per_atom": 1.8, "centre_eV": -8.35, "lower_mark_eV": -9.1, "upper_mark_eV": -6.9}}, "shares_within_0.3_eV_of_the_valence_band_top_percent": {"C 2p": 67, "O 2p": 29, "H 1s": 2, "the rest": 2}, "shares_within_0.3_eV_of_the_conduction_band_bottom_percent": {"O 2p": 43, "N 2p": 27, "C 2p": 27, "the rest": 3}, "shares_of_the_highest_filled_state_percent": {"C 2p": 72, "O 2p": 25, "H 1s": 2, "the rest": 2}, "shares_of_the_lowest_empty_state_percent": {"O 2p": 39, "C 2p": 32, "N 2p": 25, "the rest": 3}}, "structure": {"cell": {"a": 8.189, "b": 8.58, "c": 9.185, "alpha": 95.38, "beta": 98.32, "gamma": 101.57}, "sites": [["C", "2i", 0.0219, 0.4452, 0.294], ["C", "2i", 0.0245, 0.5996, 0.2529], ["C", "2i", 0.0765, 0.3019, 0.6807], ["C", "2i", 0.1204, 0.3474, 0.2378], ["C", "2i", 0.12, 0.168, 0.7256], ["C", "2i", 0.1311, 0.6532, 0.153], ["C", "2i", 0.1843, 0.059, 0.6223], ["C", "2i", 0.1858, 0.0227, 0.9257], ["C", "2i", 0.2241, 0.3999, 0.1371], ["C", "2i", 0.2263, 0.5526, 0.0978], ["C", "2i", 0.3082, 0.1248, 0.5301], ["C", "2i", 0.3143, 0.032, 0.3981], ["C", "2i", 0.426, 0.2697, 0.5757], ["C", "2i", 0.4331, 0.0852, 0.3108], ["C", "2i", 0.4495, 0.7704, 0.6432], ["C", "2i", 0.4518, 0.6797, 0.5103], ["H", "2i", 0.0598, 0.5995, 0.629], ["H", "2i", 0.1157, 0.23, 0.2735], ["H", "2i", 0.1174, 0.336, 0.579], ["H", "2i", 0.1386, 0.7704, 0.1176], ["H", "2i", 0.1644, 1.0315, 0.0401], ["H", "2i", 0.1546, 0.8979, 0.8761], ["H", "2i", 0.2249, 0.918, 0.3675], ["H", "2i", 0.3037, 0.3276, 0.0925], ["H", "2i", 0.318, 0.0753, 0.9223], ["H", "2i", 0.3589, 0.5688, 0.4732], ["H", "2i", 0.3561, 0.73, 0.7114], ["H", "2i", 0.4239, 0.3409, 0.6792], ["H", "2i", 0.4371, 0.0135, 0.2081], ["O", "2i", 0.0764, 0.1127, 0.8507], ["O", "2i", 0.1278, 0.9142, 0.6148], ["O", "2i", 0.3652, 0.5108, 0.9016], ["O", "2i", 0.3851, 0.7561, -0.0032], ["N", "2i", 0.3333, 0.6104, 0.9915]], "relaxed_in": "r²SCAN+rVV10", "starting_structure": "a measured one from the Crystallography Open Database"}, "ground_state": {"method": "r²SCAN+rVV10", "program": "our DFT code", "energy_above_hull_meV_per_atom": 333, "magnetic_order": "none"}, "notes_on_the_results": {"notes": ["The remaining notes are on the crystal's structure and ground state.", "Its volume ends 8% smaller than in the measured structure from which it began. The calculation leaves out thermal and zero-point expansion.", "In our tests on crystals of molecules, so narrow a gap in r²SCAN+rVV10 was typically 25 to 40% narrower than HSE06's, which may itself be too narrow."]}, "run_times": {"this_property": ["Our DFT code, r²SCAN+rVV10 single point with density of states (68 atoms, 36 k-points, 294-point k-mesh for the density of states): 4.0 min on 16 vCPUs (Intel Xeon)."]}}